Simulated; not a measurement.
{"formula": "BaAg6Se4", "space_group": "P-6m2", "property": "Bader charges", "method": {"name": "r²SCAN, with Bader's analysis of the density", "program": "our DFT code", "known_error": "In our tests on over 100 crystals, our DFT code's and VASP's mean charges of an element differed by 0.01 e in the median, and by about 0.3 e at most, in perchlorates, where our DFT code's match a calculation with all the electrons."}, "notes": ["Sites are numbered by element in the order of the structure's list, and are given only where an element's atoms differ by 0.05 e or more.", "A Bader charge is not an oxidation state: in a salt it's usually smaller, and in an alloy it also counts how the atoms share the space.", "Our own script averages the atoms' charges, and gives any maximum of the density on a bond between two like atoms of a non-metal or metalloid to those atoms.", "Electrons between the atoms, as in an electride, count as an atom's unless the density has a maximum there.", "The remaining notes are on the crystal's structure and ground state.", "r²SCAN puts Cu's and Ag's filled d levels too high, so such a compound's gap is typically 0.6 to 1.1 eV too narrow, and can close."], "caution": "The crystal's structure or ground state is in some doubt; see the notes after the results.", "structure": {"cell": {"a": 8.148, "c": 4.26}, "sites": [["Ag", "3j", 0.5459, 0.4541, 0], ["Ag", "3k", 0.2064, 0.7936, 0.5], ["Ba", "1a", 0, 0, 0], ["Se", "1c", "1/3", "2/3", 0], ["Se", "3k", 0.8221, 0.1779, 0.5]], "relaxed_in": "r²SCAN", "starting_structure": "a calculated one from the Alexandria database"}, "values": {"mean_charges_e": {"Ag": 0.3, "Ba": 1.4, "Se": -0.8}, "charges_of_unlike_sites_e": {"Ag1": 0.35, "Ag2": 0.24, "Se1": -0.68, "Se2": -0.84}, "mean_basin_volumes_Å3": {"Ag": 19.6, "Ba": 25.7, "Se": 25.4}}, "ground_state": {"method": "r²SCAN", "program": "our DFT code", "energy_above_hull_meV_per_atom": 70, "magnetic_order": "none"}, "notes_on_the_results": {"notes": ["The remaining notes are on the crystal's structure and ground state.", "Another structure of this formula, one from Alexandria in space group I4/mmm, lies 28 meV per atom below the crystal."]}, "run_times": {"this_property": ["Our DFT code, r²SCAN single point with Bader charges (11 atoms, 432 k-points): 62 s on 4 vCPUs (Intel Xeon)."]}}